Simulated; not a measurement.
{"formula": "TlNpO4", "space_group": "C2/c", "property": "Mössbauer parameters", "of": {"nucleus": "237Np"}, "method": {"name": "r²SCAN", "program": "dft", "known_error": "In our tests its isomer shifts missed 6 measured ones by 6 mm/s on average, of a range of 92."}, "notes": ["The parameters are for atoms at rest. They are calculated with harder PAW data than usual. Velocities are for the γ ray of 59.54 keV. The coupling is eQVzz, for the ground level's tabulated quadrupole moment Q of +3886 mb (Stone, IAEA, INDC(NDS)-0833, 2021).", "The isomer shift is against NpAl₂, from the density at the nucleus by a straight line that is fitted to the measured shifts of 6 sites. So few sites, of which only one is in a metal, make the known error itself unsure. The one of Np(VI) was missed by 16 mm/s when it was left out of the fit. We haven't compared this nucleus's calculated couplings with measured ones.", "Spin–orbit coupling is left out, which can move the gradients at and beside Tl and Np. In our tests it moved some heavy elements' by next to nothing, and Bi's in Bi₂Se₃ by over half.", "The remaining notes are on the crystal's structure and ground state.", "Where empty 5f levels set the gap, that in r²SCAN can be far narrower than a hybrid functional's, and we haven't tested it against measurement.", "With spin–orbit coupling a gap in r²SCAN is usually too narrow, so it needn't be nearer the real one than the gap without."], "structure": {"cell": {"a": 13.002, "b": 5.433, "c": 6.027, "beta": 106.32}, "sites": [["Tl", "4e", 0, 0.2175, 0.25], ["Np", "4c", 0.25, 0.25, 0], ["O", "8f", 0.115, 0.3839, 0.9314], ["O", "8f", 0.2013, -0.0152, 0.1647]], "relaxed_in": "r²SCAN", "starting_structure": "a calculated one from the Alexandria database"}, "values": {"sites": {"Np": {"isomer_shift_mm_per_s": -76, "quadrupole_coupling_mm_per_s": 144.09, "Vzz_1e21_V_per_m2": 73.6, "asymmetry": 0.47, "Vzz_axis": "towards a neighbouring O"}}}, "ground_state": {"method": "r²SCAN", "program": "dft", "energy_above_hull_meV_per_atom": 40, "magnetic_order": "none"}, "run_times": {"this_property": ["r²SCAN single point with electric field gradients (12 atoms, 243 k-points, 800 eV cutoff): 44 s on 16 vCPUs (Intel Xeon)."]}}